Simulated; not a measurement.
{"formula": "ZnVF5", "space_group": "C2/c", "property": "lattice thermal conductivity", "of": {"temperature_K": 300}, "method": {"name": "harmonic phonons by finite displacements in r²SCAN+U", "program": "Our DFT code for the forces and phonopy 4.13 for the interpolation, with our own scripts for the force constants and sums", "known_error": "In our tests of r²SCAN, 11 of 136 crystals with a measured structure had an imaginary mode, and in 7 crystals whose lowest mode was at 20i to 73i cm⁻¹, VASP's lay within 9 cm⁻¹ of it."}, "notes": ["Wavevectors q are in the reciprocal axes of the conventional cell.", "The remaining notes are on the crystal's structure and ground state.", "In our tests on five chlorides and bromides, the gap in r²SCAN with a U was up to 1.5 eV too narrow. We have tested no fluoride, whose gap may be several eV too narrow.", "r²SCAN+U can choose the wrong magnetic order, or give one to a crystal that really has none."], "values": {"conductivity_W_per_m_K": null}, "structure": {"cell": {"a": 8.519, "b": 6.127, "c": 7.487, "beta": 116.63}, "sites": [["Zn", "4e", 0, 0.4689, 0.25], ["V", "4a", 0, 0, 0], ["F", "4e", 0, 0.1215, 0.25], ["F", "8f", 0.0269, 0.3015, 0.9555], ["F", "8f", 0.247, 0.0417, 0.6383]], "relaxed_in": "r²SCAN+U (U = 1 eV on V)", "starting_structure": "a calculated one from the Materials Project"}, "ground_state": {"method": "r²SCAN+U", "program": "our DFT code", "energy_above_hull_meV_per_atom": 35, "magnetic_order": "antiferromagnetic"}, "notes_on_the_results": {"notes": ["No conductivity was calculated, since the Boltzmann equation needs every phonon to be real.", "There are imaginary modes at 1 of the 6 wavevectors that were calculated. The lowest calculated mode is 36i cm⁻¹ at q = (1/2, 1/2, 0). It has 41% of its kinetic energy on Zn, 38% on F and 21% on V, and moves the atoms mostly along c. F moves furthest. So the crystal would distort at 0 K, unless zero-point motion prevents it. Heat can make such a structure stable, which harmonic phonons can't show."]}, "run_times": {"this_property": ["Our DFT code, r²SCAN+U single point, 108 runs (spin-polarised): from 18 s (14 atoms, 144 k-points) to 2.0 min (28 atoms, 72 k-points) on 16 vCPUs (AMD EPYC), summing to 88 min.", "Our DFT code, PBEsol+U single point, 4 runs (14 atoms, spin-polarised): from 10 s (32 k-points, light settings) to 18 s (60 k-points) on 4 vCPUs (AMD EPYC), summing to 53 s.", "Our DFT code, PBEsol+U single point (14 atoms, 245 k-points, spin-polarised): 14 s on 16 vCPUs (AMD EPYC).", "Our DFT code, PBEsol+U search for the lowest filling of the orbitals, 2 runs (14 atoms, 16 k-points, spin-polarised, light settings): 11 to 38 s each on 4 vCPUs (AMD EPYC).", "Our DFT code, PBEsol+U relaxation (14 atoms, 60 k-points, spin-polarised, 5 steps): 15 s on 16 vCPUs (AMD EPYC).", "Our DFT code, PBEsol+U single point with band energies, 2 runs (14 atoms, 245 k-points, spin-polarised): 23 s (bands at 78 k-points) and 25 s (bands at 198 k-points) on 16 vCPUs (AMD EPYC).", "Our DFT code, PBEsol+U DFPT permittivity and Born charges with their ground state (14 atoms, 100 k-points, further k-points of its own for the field's response, spin-polarised): 48 s on 16 vCPUs (AMD EPYC).", "phonopy, phonon spectrum and thermal properties from given force constants (14 atoms): 6 s on 4 vCPUs (AMD EPYC).", "phonopy, phonon density of states from given force constants (14 atoms): 3 s on 4 vCPUs (AMD EPYC).", "Together these used 24 vCPU-hours."]}}